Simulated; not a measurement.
{"formula": "K3AgMn2Br9", "space_group": "P-3m1", "property": "plasma frequency and Fermi velocity", "method": {"name": "r²SCAN+U+rVV10 (U = 1.7 eV on Mn)", "program": "The DFT code and BoltzTraP2 26.3.1", "known_error": "In our tests on 28 metals, its plasma frequencies missed the measured ones by 13% in the median and were mostly too high, most of all in the magnets Fe and FeSn, at 1.7 and 2.6 times the measured."}, "notes": ["BoltzTraP2 interpolated the bands from 394 irreducible k-points. The sums over the Fermi surface are at 300 K, without spin–orbit coupling. The plasma frequency is Drude's, unscreened. All electrons are taken to have one mean free path λ, which isn't calculated. Correlations that make electrons heavier are left out.", "These figures depend on the U, and this method can leave a real Mott insulator metallic.", "These are the figures of the magnetic order that is given, and can change much with that order.", "The remaining notes are on the crystal's structure and ground state.", "r²SCAN+U+rVV10 can choose the wrong magnetic order, or give one to a crystal that really has none."], "caution": "The crystal's structure or ground state is in some doubt; see the notes after the results.", "structure": {"cell": {"a": 7.483, "c": 9.182}, "sites": [["K", "1a", 0, 0, 0], ["K", "2d", "1/3", "2/3", 0.3426], ["Ag", "1b", 0, 0, 0.5], ["Mn", "2d", "1/3", "2/3", 0.8327], ["Br", "3e", 0.5, 0, 0], ["Br", "6i", 0.1697, 0.8303, 0.6725]], "relaxed_in": "r²SCAN+U+rVV10 (U = 1.7 eV on Mn)", "starting_structure": "a calculated one from the Alexandria database"}, "values": {"plasma_frequency_eV": 1.6, "rms_fermi_velocity_1e5_m_per_s": 4.62, "resistivity_times_mean_free_path_1e-16_ohm_m2": 95.0, "lowest_plasma_frequency_eV": 1.58, "highest_plasma_frequency_eV": 1.61, "resistivity_times_mean_free_path_along_best_axis_1e-16_ohm_m2": 92.8, "resistivity_times_mean_free_path_along_worst_axis_1e-16_ohm_m2": 96.1, "spin_polarisation_of_current_percent": 100}, "ground_state": {"method": "r²SCAN+U+rVV10", "program": "dft", "energy_above_hull_meV_per_atom": 48, "magnetic_order": "ferromagnetic"}, "notes_on_the_results": {"notes": ["The plasma frequency is 1.61 eV in the ab plane and 1.58 along c, with a root mean square of 1.60.", "The resistivity times λ is 96.1 × 10⁻¹⁶ Ω m² in the ab plane and 92.8 along c, with a harmonic mean of 95.0.", "The mean plasma frequency is 1.60 eV for the majority spin and 0.00 eV for the minority spin, which add in squares. In these sums the two spins have 0.14 and 0.00 states per eV and atom. With one relaxation time, the current's spin polarisation is 100%, in favour of the majority spin.", "The remaining notes are on the crystal's structure and ground state.", "The Mn ions lie on a symmetry axis and, by a rough count from the net moment, may have their d level partly filled, and no run started from a Jahn–Teller distortion that alternates from ion to ion. So r²SCAN+U+rVV10 could have missed a gap that needs such a distortion, or an order of the orbitals or charges.", "The ground state's Fermi level lies about 0.6 eV below a gap of about 1.8 eV, with 1 hole between them for every 15 atoms.", "The crystal comes out as a metal with its U, which suits insulators: a U favours moments, and an order of charges or orbitals that would open a gap can be missed."]}, "run_times": {"this_property": ["r²SCAN+U+rVV10 single point with band energies, 7 runs (15 atoms, 288 k-points, spin-polarised): from 34 s (bands at 31 k-points) to 2.7 min (bands at 320 k-points) on 16 vCPUs, summing to 9.7 min.", "BoltzTraP2, band interpolation and Boltzmann transport, 4 runs (15 atoms, 4 bands): from 2 s (31 irreducible k-points) to 3 s (156 irreducible k-points) on 4 vCPUs (AMD EPYC), summing to 10 s.", "Together these used 2.6 vCPU-hours."]}}